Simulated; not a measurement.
{"title": "The residual resistivity of W (bcc) with Ag on sites of W, 6.0 for each 100 of all its sites", "composition, at.%": {"W": 94.0, "Ag": 6.0}, "the perfect crystal": "W (bcc), Im-3m (229)", "series": ["The residual resistivity of W (bcc) with Ag on sites of W", "The residual resistivity of W (bcc) with defects, about 6 for each 100 of all the crystal's sites", "The residual resistivity of metals with Ag on sites of the host, about 6 for each 100 of all the crystal's sites"], "method": "The Kubo–Greenwood formula, summed by our own script on the levels and velocities of plane-wave PAW DFT in VASP 6.6.1, in r²SCAN, PBEsol and LDA, all on structures that PBEsol relaxed at 400 eV on 2×2×2 k-points. Each method has one self-consistent run on each cell, on 8 other inequivalent k-points, at 400 eV, with a Gaussian smearing of 0.1 eV and the PBE PAW datasets Ag and W. The runs have no spin, and no moments were tried. A periodic cell conducts perfectly by itself, so each one's conductivity, as a mean over directions, was summed with an added scattering rate η of 0.1 to 0.5 eV (a Lorentzian's half width), and fitted to 1/(ρ + aη) + cη. The result is the cells' mean ρ, and the extrapolation is our own. The atoms are at rest, so it leaves out phonons, as well as grain boundaries, surfaces, spin–orbit coupling and localisation beyond the cell.", "structures found by": "Three supercells of different shapes each had 200 W sites. In each, 12 random W atoms were replaced by Ag. Each cell was shaken and relaxed on the learned potential PET-MAD, and PBEsol then relaxed its atoms and its cell. The disorder is frozen in, and wasn't annealed. We didn't calculate whether the crystal would hold so much, or would hold it in this form, so a real film may instead have other defects, clusters or a second phase.", "our tests": "We compared about 680 of our results with about 3 defects for each 100 sites, in PBEsol, with the dilute limit by another method and program, which they needn't match exactly. In hosts with ample carriers, about 530 defects with no spin gave a median of 0.99 times that limit, with four fifths between 0.78 and 1.22 times, and all between 0.3 and 2.5. Another 70 weak scatterers, whose limit is under 5 µΩ·cm, gave 0.8 to 2.3 times, and 34 that were run with spin 0.2 to 1.9. In semimetals and other hosts with few carriers, 46 gave 0.1 to 3.3 times. That leaves out the cases that we call unresolved and ten whose guests lay in another place, and no larger amount was compared. The functionals share these errors, so their spread is no bound on them.", "lab check": "This method narrowly passed its lab check on crystals. r²SCAN (or PBEsol, for three with moments) was off by a factor of 1.32 on average, where our limit for passing is 1.35, against the measured residual resistivities of 21 crystals with 2 to 26% of vacancies or solutes. It gave 0.6 to 1.3 times the measured value, but 3.5 times for one nitride whose perfect crystal is unstable. It put in the right order all ten pairs that differ only in amount, and whose measured values differ by over 20%. None had interstitials or exchanged atoms, and none was of NiAl, TiN, Ru, Mo, Rh or Ir.", "doubts": ["Spin–orbit coupling, which these values lack, raised the resistivity of a lone defect of their sort by 15% in our other runs."], "results": {"r²SCAN": {"the residual resistivity, in µΩ·cm": 44.5, "the same from each cell alone, µΩ·cm": [44.8, 43.8, 44.8], "the same from η of 0.2 to 0.6 eV, µΩ·cm": 49.5, "the same for the perfect crystal, which should give zero, µΩ·cm": 0.1, "states at the Fermi level, per eV and atom": 0.44, "the perfect crystal's states there": 0.4}, "PBEsol": {"the residual resistivity, in µΩ·cm": 42.3, "the same from each cell alone, µΩ·cm": [43.1, 41.3, 42.6], "the same from η of 0.2 to 0.6 eV, µΩ·cm": 46.8, "the same for the perfect crystal, which should give zero, µΩ·cm": 0.1, "states at the Fermi level, per eV and atom": 0.48, "the perfect crystal's states there": 0.44}, "LDA": {"the residual resistivity, in µΩ·cm": 40.5, "the same from each cell alone, µΩ·cm": [41.6, 36.3, 43.5], "the same from η of 0.2 to 0.6 eV, µΩ·cm": 44.7, "the same for the perfect crystal, which should give zero, µΩ·cm": 0.1, "states at the Fermi level, per eV and atom": 0.49, "the perfect crystal's states there": 0.45}}, "the methods' range, as % of their mean": 9, "the resistivity over the number of defects for each 100 of all the sites, µΩ·cm": {"r²SCAN": 7.4, "PBEsol": 7.0, "LDA": 6.8}, "each element's rough share of the states at the Fermi level within the atoms' spheres, in r²SCAN, %": {"W": 96, "Ag": 4}, "the relaxed cells, in PBEsol": {"density, g/cm³": 19.1, "the perfect crystal's density, g/cm³": 19.7, "swelling over the perfect crystal with as many sites, % by volume (unsure by 0.5 points or more)": 0.3, "the largest principal strain of any cell against the perfect crystal, at equal volumes, % (unsure by up to 2 points)": 0.1, "rms move of the atoms from their sites, Å": 0.04, "shortest and typical distance from an atom of the first element to the nearest of the second, Å": {"Ag–Ag": [2.69, 3.19], "Ag–W": [2.73, 2.75], "W–W": [2.61, 2.69]}}, "the first cell": {"vectors, Å": [[-3.141, -6.29, -12.585], [3.147, -12.589, 6.296], [-14.164, -1.572, 4.726]], "atoms, Å": [["Ag", -4.7, -17.32, -4.71], ["Ag", -7.86, -17.32, 1.59], ["Ag", -1.55, -14.13, -1.55], ["Ag", 0.01, -12.58, 0.01], ["Ag", -9.44, -9.41, -0.01], ["Ag", -9.45, -6.3, 0.0], ["Ag", -9.45, -12.59, 6.3], ["Ag", -1.57, -4.71, -1.54], ["Ag", -0.02, -9.44, 3.15], ["Ag", -4.74, -7.87, 4.72], ["Ag", -1.55, -4.71, 1.55], ["Ag", -11.02, -4.74, 4.72], ["W", -9.44, -18.87, -3.14], ["W", -7.83, -17.31, -4.7], ["W", -6.29, -15.73, -6.28], ["W", -6.31, -18.9, -3.12], ["W", -3.11, -15.7, -6.33], ["W", -1.55, -14.14, -7.83], ["W", -1.59, -17.32, -4.71], ["W", -14.15, -14.15, -4.71], ["W", -12.57, -12.62, -6.27], ["W", -14.15, -17.3, -1.55], ["W", -12.58, -15.72, -3.14], ["W", -11.01, -14.16, -4.7], ["W", -9.46, -12.56, -6.26], ["W", -7.87, -11.04, -7.86], ["W", -6.31, -9.42, -9.41], ["W", -4.72, -7.9, -11.01], ["W", -12.59, -18.88, -0.01], ["W", -11.01, -17.32, -1.56], ["W", -9.44, -15.73, -3.13], ["W", -7.87, -14.16, -4.74], ["W", -6.27, -12.56, -6.26], ["W", -4.71, -11.0, -7.89], ["W", -3.12, -9.42, -9.4], ["W", -7.87, -17.31, -1.54], ["W", -6.31, -15.7, -3.12], ["W", -4.71, -14.19, -4.7], ["W", -3.14, -12.58, -6.28], ["W", -1.57, -11.01, -7.86], ["W", -4.72, -17.31, -1.6], ["W", -3.13, -15.73, -3.14], ["W", -1.57, -14.16, -4.68], ["W", 0.04, -15.75, -3.16], ["W", -15.75, -9.4, -6.27], ["W", -14.16, -7.89, -7.86], ["W", -14.16, -11.01, -4.74], ["W", -12.56, -9.43, -6.26], ["W", -11.01, -7.87, -7.86], ["W", -14.15, -14.15, -1.56], ["W", -12.59, -12.59, -3.15], ["W", -11.01, -10.99, -4.71], ["W", -9.43, -9.43, -6.28], ["W", -7.86, -7.87, -7.86], ["W", -6.26, -6.31, -9.41], ["W", -12.59, -15.73, 0.0], ["W", -11.02, -14.16, -1.57], ["W", -9.44, -12.59, -3.14], ["W", -7.87, -11.01, -4.72], ["W", -6.29, -9.43, -6.29], ["W", -4.71, -7.86, -7.85], ["W", -3.14, -6.29, -9.43], ["W", -10.98, -17.31, 1.57], ["W", -9.46, -15.7, -0.01], ["W", -7.86, -14.16, -1.57], ["W", -6.29, -12.59, -3.14], ["W", -4.72, -11.01, -4.72], ["W", -3.14, -9.44, -6.28], ["W", -15.73, -9.43, -3.13], ["W", -6.27, -15.72, -0.02], ["W", -4.68, -14.15, -1.57], ["W", -3.16, -12.56, -3.17], ["W", -1.57, -11.01, -4.73], ["W", -3.15, -15.75, 0.03], ["W", 0.04, -12.55, -3.16], ["W", 0.03, -15.75, 0.03], ["W", -14.16, -7.86, -4.71], ["W", -12.61, -6.31, -6.32], ["W", -14.16, -11.01, -1.57], ["W", -12.59, -9.44, -3.14], ["W", -11.01, -7.83, -4.72], ["W", -9.41, -6.31, -6.3], ["W", -12.58, -12.58, 0.0], ["W", -11.03, -11.04, -1.6], ["W", -9.44, -9.45, -3.12], ["W", -7.87, -7.87, -4.73], ["W", -6.29, -6.29, -6.28], ["W", -4.71, -4.69, -7.86], ["W", -12.59, -15.76, 3.12], ["W", -11.01, -14.16, 1.57], ["W", -9.44, -12.56, 0.02], ["W", -7.84, -11.05, -1.59], ["W", -6.29, -9.44, -3.15], ["W", -4.72, -7.87, -4.72], ["W", -3.15, -6.29, -6.3], ["W", -9.47, -15.71, 3.16], ["W", -7.87, -14.19, 1.57], ["W", -6.29, -12.59, 0.0], ["W", -4.72, -11.01, -1.56], ["W", -3.15, -9.43, -3.14], ["W", -1.57, -7.87, -4.72], ["W", -6.26, -15.71, 3.16], ["W", -4.73, -14.15, 1.58], ["W", -3.17, -12.56, 0.02], ["W", -1.6, -10.98, -1.6], ["W", 0.0, -9.43, -3.14], ["W", -1.6, -14.18, 1.58], ["W", 1.59, -14.2, 1.59], ["W", -15.74, -6.3, -3.13], ["W", -14.18, -7.87, -1.56], ["W", -12.62, -6.31, -3.13], ["W", -12.56, -9.44, 0.0], ["W", -11.07, -7.87, -1.62], ["W", -9.4, -6.33, -3.08], ["W", -7.9, -4.72, -4.73], ["W", -12.57, -12.57, 3.11], ["W", -11.03, -11.04, 1.59], ["W", -7.8, -7.87, -1.61], ["W", -6.28, -6.29, -3.15], ["W", -4.72, -4.73, -4.72], ["W", -11.07, -14.18, 4.7], ["W", -9.44, -12.59, 3.18], ["W", -7.85, -11.06, 1.59], ["W", -6.31, -9.44, 0.0], ["W", -4.71, -7.87, -1.56], ["W", -3.17, -6.31, -3.17], ["W", -1.56, -4.73, -4.69], ["W", -9.43, -15.69, 6.29], ["W", -7.85, -14.17, 4.7], ["W", -6.29, -12.59, 3.15], ["W", -4.73, -11.01, 1.58], ["W", -3.16, -9.44, 0.0], ["W", -1.57, -7.85, -1.58], ["W", -4.72, -14.15, 4.73], ["W", -3.15, -12.6, 3.16], ["W", -1.64, -11.02, 1.57], ["W", -0.01, -9.49, 0.03], ["W", -1.58, -14.16, 4.71], ["W", -0.01, -12.55, 3.12], ["W", -12.5, -12.58, 6.3], ["W", -14.16, -4.73, -1.57], ["W", -14.15, -7.88, 1.55], ["W", -12.56, -6.28, 0.0], ["W", -11.04, -4.68, -1.62], ["W", -12.59, -9.45, 3.15], ["W", -11.06, -7.87, 1.63], ["W", -7.84, -4.68, -1.59], ["W", -6.29, -3.15, -3.14], ["W", -11.04, -10.98, 4.7], ["W", -9.45, -9.44, 3.13], ["W", -7.82, -7.87, 1.61], ["W", -6.33, -6.28, 0.0], ["W", -4.7, -4.72, -1.57], ["W", -3.17, -3.11, -3.16], ["W", -11.05, -14.18, 7.89], ["W", -7.85, -10.99, 4.7], ["W", -6.31, -9.46, 3.14], ["W", -4.72, -7.87, 1.6], ["W", -3.21, -6.33, 0.0], ["W", -7.85, -14.17, 7.9], ["W", -6.33, -12.6, 6.3], ["W", -4.73, -10.98, 4.72], ["W", -3.09, -9.46, 3.13], ["W", -1.6, -7.81, 1.54], ["W", 0.06, -6.36, -0.01], ["W", -3.18, -12.61, 6.28], ["W", -1.6, -11.05, 4.78], ["W", 0.02, -12.61, 6.27], ["W", 1.6, -11.05, 4.75], ["W", -14.14, -4.71, 1.55], ["W", -12.66, -6.33, 3.13], ["W", -11.04, -4.69, 1.62], ["W", -9.44, -3.18, 0.0], ["W", -12.56, -9.42, 6.28], ["W", -10.98, -7.83, 4.73], ["W", -9.42, -6.32, 3.1], ["W", -7.84, -4.68, 1.59], ["W", -6.3, -3.14, 0.01], ["W", -11.07, -10.99, 7.91], ["W", -9.45, -9.47, 6.29], ["W", -7.83, -7.87, 4.74], ["W", -6.3, -6.26, 3.13], ["W", -4.69, -4.71, 1.58], ["W", -3.2, -3.1, 0.0], ["W", -1.58, -1.61, -1.57], ["W", -9.44, -12.58, 9.43], ["W", -7.85, -10.99, 7.91], ["W", -6.31, -9.47, 6.33], ["W", -3.15, -6.29, 3.16], ["W", 0.09, -3.07, 0.0], ["W", -1.63, -7.83, 4.77], ["W", 0.02, -6.36, 3.19], ["W", -12.6, -3.11, 3.13], ["W", -12.64, -6.32, 6.33], ["W", -9.42, -3.12, 3.14], ["W", -7.87, -1.57, 1.57], ["W", -7.9, -4.72, 4.73], ["W", -6.29, -3.14, 3.16], ["W", -4.73, -1.54, 1.58], ["W", -14.15, -20.43, -1.55]]}, "run_times": ["relaxations with the learned potential PET-MAD, and not DFT, 4 runs (200 atoms): 24 to 45 s each on 4 vCPUs (AMD EPYC).", "PBEsol relaxation, in VASP, 4 runs (200 atoms): 775 to 2,380 s each on 32 vCPUs (AMD EPYC).", "r²SCAN single point with optical matrix elements, in VASP, 6 runs (200 atoms): 2,029 to 3,432 s each on 32 vCPUs (AMD EPYC, Intel Xeon).", "PBEsol single point with optical matrix elements, in VASP, 6 runs (200 atoms): 1,462 to 2,844 s each on 32 vCPUs (AMD EPYC, Intel Xeon).", "LDA single point with optical matrix elements, in VASP, 6 runs (200 atoms): 1,051 to 2,570 s each on 32 vCPUs (AMD EPYC, Intel Xeon)."]}